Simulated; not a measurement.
{"formula": "GeIrTe", "space_group": "P2_1", "property": "refractive index and optical absorption", "method": {"name": "r²SCAN by independent particles, moved to HSE06's gap, without excitons, local fields, phonons or spin–orbit coupling", "program": "dft", "known_error": "In our tests on 54 crystals with direct gaps over 1.2 eV, it missed the refractive index measured below the gap by 3% on average, while Abbe numbers were about a quarter too high, and absorption near the edge was often only half the measured."}, "notes": ["If p, d or f levels of Ir and Te form a band edge, spin–orbit coupling mixes them, which can brighten a weak or forbidden transition, though not one that parity forbids.", "The onsets share the error of HSE06's gap. In our tests on nine compounds of Pd, Pt or Ir without moments, none an oxide, fluoride or chloride, HSE06 missed the measured gap by 0.3 eV on average, either way.", "Coordinates of k are in the reciprocal axes of the conventional cell.", "The remaining notes are on the crystal's structure and ground state.", "With spin–orbit coupling a gap in r²SCAN is usually too narrow, so it needn't be nearer the real one than the gap without."], "caution": "Some of these results are doubtful; see the notes after them.", "structure": {"cell": {"a": 6.414, "b": 6.376, "c": 6.523, "beta": 114.2}, "sites": [["Ge", "2a", 0.145, 0, 0.1348], ["Ge", "2a", 0.3515, 0.4929, 0.4228], ["Ir", "2a", 0.269, 0.648, 0.0507], ["Ir", "2a", 0.2769, 0.1464, 0.5347], ["Te", "2a", 0.1551, 0.7635, 0.6237], ["Te", "2a", 0.3361, 0.2672, 0.9362]], "relaxed_in": "r²SCAN", "starting_structure": "a calculated one from the Alexandria database"}, "values": {"refractive_index_at_long_wavelengths": 4.29, "electronic_permittivity": 18.4, "refractive_index_at_589_nm": 5.0, "refractive_index_at_589_nm_by_polarisation": {"at 15° from c": 4.87, "along b": 5.06, "at 39° from a": 5.08}, "birefringence_at_long_wavelengths": 0.096, "birefringence_at_589_nm": 0.218, "abbe_number": null, "onset_of_direct_absorption_at_1_per_μm_eV": 1.33, "onset_above_band_gap_eV": 0.34, "onset_of_direct_absorption_at_10_per_μm_eV": 1.51, "direct_absorption_at_589_nm_per_μm": 29, "efficiency_of_an_ideal_solar_cell_0.5_μm_thick_by_direct_absorption_percent": 22.4}, "ground_state": {"method": "r²SCAN", "program": "dft", "energy_above_hull_meV_per_atom": 97, "magnetic_order": "none"}, "notes_on_the_results": {"notes": ["Every transition is moved up by 0.34 eV, which makes the least direct gap 1.29 eV, as in HSE06. The band gap in HSE06 is 0.99 eV, and without phonons nothing is absorbed between the two.", "The transition across r²SCAN's least direct gap, at the zone-boundary point k = (0.5, 0, 0), is forbidden or nearly so: its Kane energy 2|p|²/m is under 0.01 eV. The first transition at that point whose mean Kane energy is 1 eV or more lies 1.31 eV higher.", "The polarisations' onsets lie close together: their spread, from where one reaches 1 per μm to where all do, is 0.05 eV.", "Up to 8 eV, the mean ε₂, smoothed by 0.1 eV, has a peak of 24 at 4.0 eV.", "Light of 589 nm lies above the direct gap, so the index there is the real part of a complex one, which we haven't tested and which can change fast with the wavelength. The mean index doesn't rise from 656 nm to 486, where it is 4.94 and 4.58, so it has no Abbe number.", "Sunlight (AM1.5G) offers 48.8 mA/cm² above the band gap of 0.99 eV, of which a film 500 nm thick on a mirror, with no reflection at its front, absorbs 35.2 by direct transitions. With only the radiative loss of a perfect absorber with that gap, a film's efficiency would be 22.4%. With so indirect a gap a real film also absorbs with a phonon's help, as silicon does, and could be far more efficient.", "Spin–orbit coupling, which is left out, narrows the least direct gap by 0.15 eV, and may move the onsets by as much.", "The remaining notes are on the crystal's structure and ground state.", "The crystal lies 97 meV per atom above another structure of this formula, one from Alexandria in space group P2_1/c.", "Without spin–orbit coupling, a narrow gap in r²SCAN of a compound of Sb, Te, Hg or Tl can be too wide as well as too narrow."]}, "run_times": {"this_property": ["HSE06 single point with band energies (12 atoms, 72 k-points, bands at 9 k-points): 82 s on 16 vCPUs (Intel Xeon).", "HSE06 single point (12 atoms, 72 k-points): 65 s on 16 vCPUs (Intel Xeon).", "r²SCAN single point with independent-particle optics (12 atoms, 150 k-points, 75-point k-mesh for the optics, 161 bands, k·p interpolation between the k-points): 3.6 min on 4 vCPUs (Intel Xeon).", "r²SCAN single point with independent-particle optics (12 atoms, 150 k-points, 1 k-point for the optics, 38 empty bands): 2.3 min on 4 vCPUs (Intel Xeon).", "Together these used 63 vCPU-minutes."]}}